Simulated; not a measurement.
{"formula": "Pu2Br5", "space_group": "P2_1/m", "property": "relaxed structure and formation energy", "method": {"name": "r²SCAN+rVV10", "program": "dft", "known_error": "On compounds of Pa to Cm in our tests, with or without rVV10, it missed over 50 measured formation enthalpies by 0.07 to 0.08 eV per atom and 147 volumes by 2.2% on average."}, "notes": ["The values with spin–orbit coupling rest on a further run, with no atom moved and the spins started along c. All the others leave it out. With Pa to Cm we haven't tested the coupling's effect on the formation energy against measurement, and it can differ much between functionals and between programs.", "The hull is built from a list of measured and predicted phases of these elements, in the same method. Most of those were relaxed by a learned potential and then loosely by DFT, which in a few left the potential's cell as it was.", "In our tests the cohesive energies of Th to Cm missed by up to 1 eV per atom.", "The density takes Pu's mass number as 244.", "The states at the Fermi level are averaged over about 0.1 eV.", "A label such as Pu1 counts that element's sites, in the structure's order.", "Our list of phases has no other structure of this formula, so none was compared.", "A partly filled 5f shell has several states in r²SCAN, and a calculation can end in one that is up to 0.1 eV per atom above the lowest, with another gap and another ranking of the magnetic orders. In our tests, r²SCAN's volumes for metals with moments on plutonium ran from 6% too small to 10% too large. In our tests, r²SCAN put plutonium's dihalides, Pu₂Cl₅ and Pu₂Br₅ 50 to 150 meV per atom below mixtures of the metal and the trihalide. That is doubtful, since a study of the phase diagram of Pu and PuCl₃ found no lower chloride (Los Alamos report LADC-5728).", "The moments on plutonium are the spins alone, without the orbital moment, which opposes the spin and is usually as large or larger. The real moments on plutonium, and their order, may be quite different, and in many such metals they vanish. With five 5f electrons plutonium's real moment is about 1 μB at most, and with six it is zero, so a larger spin here doesn't mean a larger real moment.", "Plutonium has no stable isotope, so this crystal is radioactive.", "DFT can miss strong correlation in the 5f bands of plutonium, so the real states at the Fermi level may be quite different.", "Without a U, r²SCAN+rVV10 can turn an insulating oxide or halide with moments into a metal.", "r²SCAN+rVV10 can give a metal moments that are too large, or that the real one lacks, and can choose the wrong order."], "caution": "Some of these results are doubtful; see the notes after them.", "structure": {"cell": {"a": 7.736, "b": 4.187, "c": 13.494, "beta": 88.75}, "sites": [["Pu", "2e", 0.0643, 0.25, 0.1531], ["Pu", "2e", 0.5585, 0.25, 0.6553], ["Br", "2e", 0.1683, 0.25, 0.7715], ["Br", "2e", 0.1535, 0.25, 0.3701], ["Br", "2e", 0.45, 0.25, 0.1791], ["Br", "2e", 0.6657, 0.25, 0.4354], ["Br", "2e", 0.8027, 0.25, 0.9856]], "relaxed_in": "r²SCAN+rVV10", "before_relaxation": {"source": "a guess, made by putting other elements into another crystal's structure, and relaxing or resizing it with learned potentials", "space_group": "P2_1/m", "cell": {"a": 8.352, "b": 4.148, "c": 13.885, "beta": 93.32}, "sites": [["Pu", "2e", 0.0591, 0.25, 0.1493], ["Pu", "2e", 0.5849, 0.25, 0.6455], ["Br", "2e", 0.1472, 0.25, 0.7818], ["Br", "2e", 0.1529, 0.25, 0.3678], ["Br", "2e", 0.4306, 0.25, 0.1937], ["Br", "2e", 0.6489, 0.25, 0.431], ["Br", "2e", 0.8113, 0.25, 0.9795]]}}, "values": {"formation_energy_eV_per_atom": -1.935, "energy_above_hull_meV_per_atom": 0, "cohesive_energy_eV_per_atom": 4.05, "band_gap_eV": 0.0, "states_at_fermi_level_per_eV_per_atom": 0.86, "unenhanced_sommerfeld_coefficient_mJ_per_K2_per_mol_of_atoms": 2.03, "density_g_per_cm3": 6.75, "volume_Å3_per_atom": 31.22, "magnetic_order": "ferromagnetic", "kind_of_order_is_decided_in_this_method": true, "net_moment_μB_per_formula_unit": 11.0, "formation_energy_with_spin_orbit_eV_per_atom": -1.867, "band_gap_with_spin_orbit_eV": 0.0, "states_at_fermi_level_with_spin_orbit_per_eV_per_atom": 1.19, "dimensions_of_bonding": 3, "is_polar": false, "nearest_neighbours_Å": {"Pu–Br": 2.93}, "neighbours": {"Pu1": "7 Br at 2.93 to 3.07 Å", "Pu2": "8 Br at 3.00 to 3.37 Å", "Br1": "3 Pu (2 at 2.93 and 1 at 3.37 Å, the nearest two 91° apart)", "Br2 and Br3": "3 Pu at 3.01 to 3.07 Å", "Br4 and Br5": "3 Pu at 2.98 to 3.07 Å"}, "lowest_mixture_of_other_formulas": [{"formula": "Pu3Br7", "space_group": "P6_3mc", "share_of_atoms": 0.714, "formation_energy_eV_per_atom": -1.907, "structure_is_from": "Alexandria"}, {"formula": "PuBr3", "space_group": "C2/m", "share_of_atoms": 0.286, "formation_energy_eV_per_atom": -1.936, "structure_is_from": "the Materials Project"}], "energy_above_that_mixture_meV_per_atom": -20}, "notes_on_the_results": {"notes": ["DFT reaches this structure both by itself and after a learned potential has taken the relaxation's first steps. No distortion of lower symmetry was looked for, except any that an order of spins or orbitals brings, so the crystal may be unstable against one.", "Through its 7 Br, Pu1 shares edges with 6 Pu, and corners with 2 Pu. Through its 8 Br, Pu2 shares faces with 2 Pu, edges with 4 Pu, and corners with 2 Pu.", "The crystal's strongest bonds, judged by their lengths, formed layers before its relaxation, and now form a three-dimensional network. A bond that joins them, Pu–Br, has shortened from 4.21 to 3.37 Å.", "The formation energy is relative to distorted δ-Pu (not its usual form, antiferromagnetic in r²SCAN+rVV10, unlike the real metal) and solid Br₂.", "Spin–orbit coupling's change in the states at the Fermi level is so large that it may come from a sharp peak in the density of states, and is then unreliable."]}, "run_times": {"relaxation_and_ground_state": ["The learned potential PET-OMat, first guess at the structure, which DFT may not use (14 atoms): 8 s on 4 vCPUs (AMD EPYC).", "r²SCAN+rVV10 single point, 2 runs (14 atoms, 24 k-points, spin-polarised): 3.4 to 5.2 min each on 4 vCPUs.", "r²SCAN+rVV10 single point, 30 runs (spin-polarised): from 45 s (14 atoms, 60 k-points, light settings) to 11 min (28 atoms, 36 k-points, light settings) on 16 vCPUs, summing to 72 min.", "r²SCAN+rVV10 relaxation, 5 runs (spin-polarised): from 90 s (14 atoms, 36 k-points, 2 steps) to 12 min (14 atoms, 84 k-points, 13 steps) on 16 vCPUs, summing to 33 min.", "r²SCAN+rVV10 single point with band energies, 3 runs (14 atoms, 224 k-points, spin-polarised): from 2.6 min (bands at 15 k-points) to 6.8 min (bands at 179 k-points) on 16 vCPUs (AMD EPYC), summing to 12 min.", "r²SCAN+rVV10 single point with density of states (14 atoms, 48 k-points, 384-point k-mesh for the density of states, spin-polarised): 2.6 min on 16 vCPUs (Intel Xeon).", "r²SCAN+rVV10+SOC single point with density of states (14 atoms, 48 k-points, 384-point k-mesh for the density of states): 9.4 min on 16 vCPUs (AMD EPYC).", "Together these used 35 vCPU-hours."]}}